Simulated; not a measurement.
{"film": "amorphous In–Ti oxide (In:Ti = 5:1)", "defect": "a proton", "series": "Protons in whole cells of amorphous oxides, from film to film", "method": "Plane-wave PAW DFT in our DFT code, at the one k-point (¼, ¼, ¼) and at the film's own fixed lattice. r²SCAN found the structures, with the middle of a smooth cutoff at 330 eV in the searches and then at 540 eV. HSE06, DD-PBE0 and HISS are single points at those structures, at 510 eV. DD-PBE0 has 1/ε∞ = 0.24 of exact exchange, by the film's calculated ε∞, and HISS is a double range-separated hybrid. An even number of electrons was relaxed without spin, and then tested for a lower magnetic state in r²SCAN, but in the hybrids' single points only where Ti has about a fifth or more of r²SCAN's highest filled level. \"HSE06, relaxed\" has each structure converged again in HSE06. The search alone was at the k-point (½, ½, ½). A site is named by the metals about its O in the perfect film. The proton was relaxed from three starts on every O, and from more on the lower ones, with no anneal of the film. The hydride was relaxed in holes throughout the cell, and again about the lowest. No search was made for single electrons on one or two Ti ions, which r²SCAN may not hold. A minimum or a hop wasn't kept if its atoms that move over 0.5 Å are 20 or more, and form a chain across the cell, and so join their own images. A glass can relax for good when it's disturbed. So at low or limiting minima the defect was undone and the film relaxed, and any gain of over 0.05 eV was added back there, and at each minimum that is nearer to that film than to the first. That test can miss a gain, so a low site may still owe some of its depth to one. It can also find a gain that a form hadn't taken, which puts that form too high. At −1, H was also searched throughout the cell as a hydroxyl beside two electrons that metals trap, mostly by drawing two metals together as the O between them made way, or by making room for a lone pair on any Sn, Sb or Ge. That search was at (¼, ¼, ¼), and passed over any form whose undoing left the glass itself lower. Each such form has its own correction for images. It had no hops, so how fast it arises is unknown. Hops between those minima were then tried in rounds, the likeliest to carry the flow first, by nudged elastic bands or from guessed saddles, and each saddle was converged and relaxed down both sides. It gets the lesser of their gains, and lies no lower than either. A converged elastic band also joins its own ends, at its top, and a low one that failed to was run longer, with twice the images. A band can step over a narrow saddle or a gain, or pass through a minimum or a hop that spans the cell, and so may join its ends too low. The search paired only minima whose O lie within 3.5 Å in the perfect film, and tried at most two hops between two O. But the film can shift two O together, so a last stage also allowed pairs whose O lie further apart, and any hop that was guessed to be low. It tried those that were likely to lower the way across, in up to six rounds. The long-range barrier is the top of the lowest way that was found from a site to its own periodic image, over the cell's lowest site, without the zero-point energy. The diffusivity D is that of one defect in equilibrium on the whole periodic network, as the mean of three axes. The search aims at the lowest way in any direction, so D is often that of one channel, which repeats from cell to cell. Rates are from harmonic transition-state theory with quantum modes and no thermal expansion, times Skodje and Truhlar's tunnelling factor for a parabolic barrier. A prefactor is one saddle's rate divided by exp(−barrier/kT), so it includes the zero-point energy, which the barrier leaves out. Every method's rate has r²SCAN's prefactor, in which any other mode within 15 cm⁻¹ of zero counts as 15. The modes are the whole cell's, at the search's settings. A site's share of the time includes its vibrations' free energy, and a rate from the lowest site counts only for that site's share. Only the sites and saddles that matter most were converged at 540 eV, and have their own hybrids and modes. The rest keep the search's energies, moved as those moved on average, though a hybrid can reorder them by a few tenths of an eV. A step's free energy is never taken as lower than that of either end. Where unconverged minima more than halved D in that way, the weightiest were converged too. A missed hop would make D too low, and a missed deeper site too high. A real film also has rarer and deeper sites than one cell, and other defects that trap, so fewer defects should move more slowly there. A formation energy has the Fermi level at the same method's conduction edge, with the atoms at rest, counts O from ½O₂ and H from ½H₂, and has Kumagai and Oba's correction for a charge's images, as the mean over the cell's converged structures at that charge. The level is the Fermi level at which the lowest forms that were found at the two charges tie, wherever they lie in the cell. It's counted from that edge, so one in the gap is negative. D at the edge is for the Fermi level at the conduction edge, if the proton freely becomes the cell's lowest hydride or, where that was searched, its lowest hydroxyl beside two trapped electrons, which are assumed not to move. It counts H's own three modes in each. A hydride can in fact hop, which may raise it by several decades where the (+1/−1) level is in the gap, while a lower form at −1 would lower it. A metal counts as bonded to O and to H within 2.65 and 2.45 Å for In and 2.55 and 2.3 Å for Ti. A bond to O is broken or made if it passes that by 0.15 Å on both sides.", "film's_making": "The film is modelled by 6 cubic and periodic cells of 155 atoms, with no surface and no hydrogen of their own. They're fully oxidised (In at +3, Ti at +4), so no cation dopes them, and they have no carriers. A learned potential cooled each from a melt, at 30 K/ps from 1,900 to 700 K, at no pressure. Its cations began mixed at random, and cells so small can't show whether they would separate. 1 more of this film's cells was dropped for beginning to crystallise. r²SCAN relaxed the cells to zero pressure, though a cube keeps a shear stress, mostly of 1 to 2 GPa, and aged them: it put a vacancy (neutral, and +2) or a proton at each O, or a hydride beside each metal atom, relaxed, undid that and relaxed again, and kept forms that were over 0.04 eV lower with no O–O or metal–metal bond. A wider search can still find lower ones. A sputtered or ALD film isn't made so, and its structure may differ.", "known_errors": "The following tests are of the same methods in amorphous In–Ga–Zn oxides, and not in this film. In six cells of different compositions, r²SCAN's search went on with more starts at every O and about 70% more hops, but within its limits on which minima it pairs. That moved the barrier by at most 0.04 eV (3%), and D at 300 °C by at most 0.4 of a decade. An anneal by a learned potential, of 32 ps at up to 900 K, then led to a deeper site in two, by 0.12 and 0.18 eV (9 and 15% of the barrier, and about a decade in D), or in all six, by up to 0.5, if changes that span the cell count. In 14 cells the lowest site and the two weightiest saddles were converged again in a cell eight times as large, in r²SCAN at the lower cutoff and with no new search. The heights of 27 saddles moved by 0.12 eV (root mean square; 9% of the mean barrier), and by up to 0.3, while 1 didn't converge. None of those cells was of lowered density. Some of a site's depth in a hybrid may be a gain of the film's that r²SCAN lacks. The remaining tests were of single hops in such films. At the full cutoff and with opposite finite differences, 12 hops' r²SCAN prefactors moved by 0.08 of a decade (root mean square; 20%), but the harmonic approximation itself wasn't tested. At the same structures, 31 r²SCAN barriers differed in VASP by 0.05 eV (root mean square; 6%). Against the RPA at the same structures, 36 barriers of defects with H were on average 12% lower in r²SCAN, and 7 to 8% in HSE06 and DD-PBE0, while HISS's scattered by 12%. For 24 of bare vacancies, the root mean square difference was 5% in HSE06 and DD-PBE0, 10% in r²SCAN and 14% in HISS.", "lab_check": "Nothing that this method gives for defects in this film has been checked against measurements. Against six measured amorphous oxides with Sn or Mg, HSE06's gaps were on average 31% too narrow, and HISS's and DD-PBE0's 12 and 15% off (root mean squares). What follows is of the same method in oxides of In, Ga and Zn alone. For H⁺ in crystalline In₂O₃, HSE06's diffusivity at 450 °C was 6 times the measured one, within our bar of 30 times, but its activation energy was 44% (0.21 eV) too high, which misses our bar of 25%. In amorphous InGaZnO₄, HSE06's diffusivity (a geometric mean of eight cells) was off from four measured ones by a factor of 12 (from the logarithms' root mean square), within the bar of 30, being about 12 times too low at 100 °C and 19 times too high at 400. Its activation energy was 54% (0.44 eV) over the slope through those four, which misses the bar of 25%, and the other methods' were 46 to 68% over. The search was widened after the first comparison, in which HSE06 had a factor of 14 and 61%. The four are from one study, by way of a later paper's figure, of films rich in H whose ratio we took to be 1:1:1, and don't lie on one line: deuterium's slope up to 200 °C is 0.89 eV, and H's from 300 °C is 1.29. In crystalline ZnO, where we set no bar as measured slopes disagree, HSE06's diffusivity at 300 °C was about 85 times two measured ones, which traps may lower. Models of films' anneals and transistors' drift that were built on like calculations have missed their tests against measurements.", "cell": {"name": "cell 5", "atoms": "In50 Ti10 O95", "side_Å": 12.61, "film's_density_g/cm³": 6.37, "defects_per_cm³": "5e+20"}, "search": "426 relaxations and 360 tried hops gave 276 minima and 299 saddles that were kept. Of those, 4 sites and 9 tops were converged at 540 eV and kept, which in r²SCAN at 300 °C have 100% of the defect's time and 43% of the resistance. The main ones are given.", "lowest_sites": [{"site": "O 137 (In3)", "hydrogen": [{"nearest_O_Å": 1.008, "next_O_Å": 1.54, "between_those_O_Å": 2.54, "nearest_O's_metals": "In at 2.11 Å (5 O), In at 2.17 Å (6 O), In at 2.28 Å (5 O)", "Bader_charge_e": 0.63}], "film's_change": {"furthest_move": "O by 0.22 Å"}, "over_the_lowest_eV": {"r²SCAN": 0.0, "HSE06": 0.0, "DD-PBE0": 0.0, "HISS": 0.0, "HSE06, relaxed": 0.0}, "share_of_the_defect's_time_in_r²SCAN": {"100 °C": "100%", "400 °C": "84%"}}, {"site": "O 121 (In4)", "hydrogen": [{"nearest_O_Å": 0.997, "next_O_Å": 1.58, "between_those_O_Å": 2.57, "nearest_O's_metals": "In at 2.08 Å (5 O), In at 2.11 Å (6 O)", "Bader_charge_e": 0.61}], "film's_change": {"furthest_move": "O by 0.68 Å", "move_over_0.5_Å": "2 O", "bonds_broken": "2 In–O", "bonds_made": "1 Ti–O"}, "over_the_lowest_eV": {"r²SCAN": 0.25, "HSE06": 0.27, "DD-PBE0": 0.27, "HISS": 0.27, "HSE06, relaxed": 0.29}, "share_of_the_defect's_time_in_r²SCAN": {"100 °C": "0%", "400 °C": "13%"}}], "lowest_way_across_in_r²SCAN": {"steps": 24, "sites": "O 93 (In4), O 84 (In2Ti), O 66 (InTi2), O 111 (InTi2), O 76 (In3), O 88 (In3), O 90 (In4), O 75 (In3), O 68 (In3), O 136 (In4), O 122 (In4), O 77 (In2Ti2), O 149 (In2Ti), O 93 (In4)"}, "limiting_steps": [{"step": "the proton turns on its O", "top": "a saddle", "sites": ["In2Ti"], "H_moves_Å": 1.46, "film's_change": {"furthest_move": "O by 0.32 Å"}, "hydrogen": [{"nearest_O_Å": 0.976, "next_O_Å": 1.94, "between_those_O_Å": 2.79, "nearest_O's_metals": "Ti at 2.01 Å (6 O), In at 2.20 Å (6 O), In at 2.58 Å (6 O)", "Bader_charge_e": 0.61}], "atoms_within_3.5_Å_of_the_moving_H_xyz": "H 0.00 0.00 0.00; O -0.52 0.01 0.82; O 1.46 -0.89 -0.92; Ti -2.38 0.29 0.11; In 1.84 -0.97 1.21; O -1.67 0.85 -1.53; Ti 2.03 0.75 -1.68; O 1.45 2.41 -0.92; O 2.87 0.83 0.58; In -0.58 0.55 2.95; O -2.75 -1.53 0.28; O -0.51 -3.11 -0.33; O 1.36 -0.19 3.07; O -2.64 2.15 0.58; In 0.80 -2.78 -1.90", "imaginary_wavenumber_cm⁻¹": 231, "over_the_lowest_site_eV": {"r²SCAN": 1.31, "HSE06": 1.26, "DD-PBE0": 1.27, "HISS": 1.23, "HSE06, relaxed": 1.25}, "prefactor_from_r²SCAN's_lowest_site_THz": {"100 °C": 31.0, "200 °C": 34.0, "300 °C": 37.0, "400 °C": 39.0}, "share_of_the_network's_resistance_in_r²SCAN": {"100 °C": "41%", "400 °C": "15%"}}, {"step": "the proton moves to another O", "top": "a saddle", "sites": ["In2Ti", "In2Ti"], "H_moves_Å": 2.16, "film's_change": {"furthest_move": "In by 0.74 Å", "move_over_0.5_Å": "2 In", "bonds_broken": "1 In–O", "bonds_made": "1 In–O"}, "hydrogen": [{"nearest_O_Å": 1.212, "next_O_Å": 1.24, "between_those_O_Å": 2.43, "nearest_O's_metals": "Ti at 1.89 Å (6 O), In at 2.18 Å (6 O)", "Bader_charge_e": 0.62}], "atoms_within_3.5_Å_of_the_moving_H_xyz": "H 0.00 0.00 0.00; O -0.72 0.43 0.87; O 0.99 -0.39 -0.64; In 1.72 -0.51 1.41; Ti -2.46 0.73 0.19; Ti 1.75 1.26 -1.42; O -1.91 1.31 -1.50; O -0.73 -2.68 -0.22; O 2.66 1.28 0.71; In 0.54 -2.43 -1.82; O -2.96 -1.09 0.36; In -0.81 0.96 2.99; O 1.26 2.95 -0.72; O -0.68 -1.37 -3.01; O 0.99 1.25 -3.01; O 1.13 0.25 3.23", "imaginary_wavenumber_cm⁻¹": 1018, "over_the_lowest_site_eV": {"r²SCAN": 1.51, "HSE06": 1.45, "DD-PBE0": 1.46, "HISS": 1.47, "HSE06, relaxed": 1.42}, "prefactor_from_r²SCAN's_lowest_site_THz": {"100 °C": 1200.0, "200 °C": 520.0, "300 °C": 320.0, "400 °C": 230.0}, "share_of_the_network's_resistance_in_r²SCAN": {"100 °C": "6%", "400 °C": "7%"}}, {"step": "the proton turns on its O", "top": "a saddle", "sites": ["In4"], "H_moves_Å": 2.03, "film's_change": {"furthest_move": "O by 0.68 Å", "move_over_0.5_Å": "1 O", "bonds_broken": "1 In–O"}, "hydrogen": [{"nearest_O_Å": 0.974, "next_O_Å": 1.88, "between_those_O_Å": 2.69, "nearest_O's_metals": "In at 2.15 Å (6 O), In at 2.25 Å (6 O), In at 2.60 Å (6 O), In at 2.63 Å (6 O)", "Bader_charge_e": 0.57}], "atoms_within_3.5_Å_of_the_moving_H_xyz": "H 0.00 0.00 0.00; O -0.25 -0.94 0.08; O 0.30 1.48 1.13; O 0.95 0.70 -1.73; In 1.78 -1.14 -0.61; In -1.78 1.01 0.85; In 0.75 2.60 -0.71; In -0.31 -1.88 2.12; O -2.96 -0.04 -0.49; O 3.05 0.10 0.65; O -1.58 2.72 -0.40; O 1.88 -2.18 1.42; O -2.27 -0.58 2.22; Ti 1.22 1.44 2.76; O 0.76 -0.42 3.24; O -1.48 1.01 -3.00", "imaginary_wavenumber_cm⁻¹": 500, "over_the_lowest_site_eV": {"r²SCAN": 1.32, "HSE06": 1.22, "DD-PBE0": 1.23, "HISS": 1.16, "HSE06, relaxed": 1.23}, "prefactor_from_r²SCAN's_lowest_site_THz": {"100 °C": 2.9, "200 °C": 3.5, "300 °C": 4.0, "400 °C": 4.4}, "share_of_the_network's_resistance_in_r²SCAN": {"100 °C": "6%", "400 °C": "4%"}, "sets_the_barrier_in": ["r²SCAN"]}, {"step": "the proton moves to another O", "top": "a saddle", "sites": ["In2Ti", "In2Ti2"], "H_moves_Å": 1.22, "film's_change": {"furthest_move": "O by 0.28 Å"}, "hydrogen": [{"nearest_O_Å": 1.215, "next_O_Å": 1.23, "between_those_O_Å": 2.34, "nearest_O's_metals": "Ti at 2.13 Å (5 O), In at 2.17 Å (5 O), In at 2.22 Å (6 O)", "Bader_charge_e": 0.59}], "atoms_within_3.5_Å_of_the_moving_H_xyz": "H 0.00 0.00 0.00; O -0.88 0.22 -0.81; O 1.20 0.01 0.26; Ti 1.04 0.19 -1.72; In 1.31 1.92 1.28; O -0.96 1.92 1.57; In -2.24 -1.50 -0.52; In -1.43 2.30 -0.52; O 0.19 -1.81 2.12; O -0.44 -2.70 -0.78; In -0.93 0.02 2.69; O -2.44 -0.78 1.50; O 0.60 2.91 -0.54; O 1.67 -1.47 -2.07; In 2.16 -1.74 1.45; O 0.98 0.80 3.13; O 0.04 0.47 -3.36; O 2.24 1.42 -2.14", "imaginary_wavenumber_cm⁻¹": 1049, "over_the_lowest_site_eV": {"r²SCAN": 1.3, "HSE06": 1.29, "DD-PBE0": 1.29, "HISS": 1.37, "HSE06, relaxed": 1.29}, "prefactor_from_r²SCAN's_lowest_site_THz": {"100 °C": 260.0, "200 °C": 120.0, "300 °C": 78.0, "400 °C": 58.0}, "share_of_the_network's_resistance_in_r²SCAN": {"100 °C": "0%", "400 °C": "0%"}, "sets_the_barrier_in": ["HSE06", "DD-PBE0", "HISS", "HSE06, relaxed"]}], "long-range_barrier_eV": {"r²SCAN": 1.32, "HSE06": 1.29, "DD-PBE0": 1.29, "HISS": 1.37, "HSE06, relaxed": 1.29}, "its_range_across_methods": {"eV": 0.08, "percent_of_their_mean": 6}, "that_barrier_plus_the_lowest_site's_formation_energy_eV": {"r²SCAN": 0.17, "HSE06": 0.26, "DD-PBE0": 0.55, "HISS": 0.66, "HSE06, relaxed": 0.29}, "level_(+1/−1)_between_the_lowest_forms,_with_H⁻_alone_at_−1,_from_the_conduction_edge_eV": {"r²SCAN": 1.03, "HSE06": 0.92, "DD-PBE0": 0.63, "HISS": 0.57, "HSE06, relaxed": 0.88}, "that_level_with_the_lower_of_H⁻_and_a_hydroxyl_beside_two_trapped_electrons_eV": {"r²SCAN": 0.68, "HSE06": 0.56, "DD-PBE0": 0.27, "HISS": 0.31, "HSE06, relaxed": 0.53}, "methods_agree_on_that_one's_sign": true, "diffusivity": {"100 °C": {"log10_of_D_in_cm²/s": {"r²SCAN": -18.5, "HSE06": -18.1, "DD-PBE0": -18.1, "HISS": -18.5, "HSE06, relaxed": -18.1}, "range_in_decades": 0.5, "log10_of_D_at_the_edge": "the same", "proton's_over_deuteron's_in_r²SCAN": 1.8}, "200 °C": {"log10_of_D_in_cm²/s": {"r²SCAN": -14.8, "HSE06": -14.4, "DD-PBE0": -14.5, "HISS": -14.8, "HSE06, relaxed": -14.5}, "range_in_decades": 0.4, "log10_of_D_at_the_edge": "the same", "proton's_over_deuteron's_in_r²SCAN": 1.6}, "300 °C": {"log10_of_D_in_cm²/s": {"r²SCAN": -12.3, "HSE06": -12.1, "DD-PBE0": -12.1, "HISS": -12.4, "HSE06, relaxed": -12.1}, "range_in_decades": 0.3, "log10_of_D_at_the_edge": "the same", "proton's_over_deuteron's_in_r²SCAN": 1.5}, "400 °C": {"log10_of_D_in_cm²/s": {"r²SCAN": -10.6, "HSE06": -10.4, "DD-PBE0": -10.4, "HISS": -10.6, "HSE06, relaxed": -10.4}, "range_in_decades": 0.3, "log10_of_D_at_the_edge": "the same", "proton's_over_deuteron's_in_r²SCAN": 1.4}}, "Arrhenius_fit_of_D": {"activation_energy_eV": {"r²SCAN": 1.32, "HSE06": 1.28, "DD-PBE0": 1.28, "HISS": 1.31, "HSE06, relaxed": 1.29}, "log10_of_D0_in_cm²/s": {"r²SCAN": -0.7, "HSE06": -0.8, "DD-PBE0": -0.8, "HISS": -0.8, "HSE06, relaxed": -0.7}}, "notes": ["The defect was undone at 60 minima of charge +1, and the film gained under 0.05 eV at each."], "run_times": ["rough r²SCAN relaxations of a search, in our DFT code, 66 runs (155 atoms): 33 to 487 s each on 4 vCPUs (AMD EPYC, Intel Xeon).", "rough r²SCAN searches for saddles, from guesses or nudged elastic bands, with their descents, in our DFT code, 358 runs (156 atoms): 109 to 3,068 s each on 4 vCPUs (AMD EPYC, Intel Xeon).", "r²SCAN relaxation and single point, in our DFT code, 4 runs (156 atoms): 234 to 332 s each on 8 vCPUs (AMD EPYC).", "single points in HSE06, DD-PBE0, HISS, with the search for lower states, in our DFT code, 2 runs (156 atoms): 913 to 1,051 s each on 16 vCPUs (AMD EPYC).", "HSE06 relaxation and single point, in our DFT code, 2 runs (156 atoms): 390 to 463 s each on 16 vCPUs (AMD EPYC).", "the whole cell's rough r²SCAN force constants, by finite differences, in our DFT code, 13 runs (156 atoms): 121 to 226 s each on one H100.", "HSE06 relaxation and single point, in our DFT code, 2 runs (156 atoms): 25 to 28 s each on one H100.", "single points in HSE06, DD-PBE0, HISS, with the search for lower states, in our DFT code, 11 runs (156 atoms): 46 to 82 s each on one H100.", "r²SCAN saddle search and single point, in our DFT code, 9 runs (156 atoms): 243 to 539 s each on 8 vCPUs (AMD EPYC, Intel Xeon).", "HSE06 saddle search and single point, in our DFT code, 3 runs (156 atoms): 649 to 1,374 s each on 16 vCPUs (AMD EPYC, Intel Xeon).", "HSE06 saddle search and single point, in our DFT code, 6 runs (156 atoms): 30 to 35 s each on one H100.", "the molecule H₂ in each method, in our DFT code (2 atoms): 312 s on 8 vCPUs (Intel Xeon)."]}